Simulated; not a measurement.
{"formula": "Na2Cd(SO4)2·4H2O", "space_group": "P2_1/c", "property": "large polarons", "method": {"name": "r²SCAN, by Fröhlich's model and Feynman's solution of it, from the band masses, the Born charges and the vibrations at Γ", "program": "dft", "known_error": "In our tests on six simple semiconductors and halides, the electrons' coupling lay within 20% of the value that follows from measurements in five (listed by Devreese, arXiv:cond-mat/0004497) and was half of it in CuCl (whose measured phonon we took from memory), and holes, edges of d or f bands and compounds of Pb, Bi or Po weren't tested."}, "notes": ["Masses are in electron masses, at the polar phonons' energy from each band edge, and α is the Fröhlich coupling. The model leaves out short-range forces, which can trap a carrier whatever its α.", "Here k is in the reciprocal vectors of the cell that is given.", "The remaining notes are on the crystal's structure and ground state.", "The gap in r²SCAN is typically 20 to 30% too narrow, by our tests."], "values": {"electron_frohlich_coupling": 4.09, "electron_polaron_binding_meV": 197, "electron_polaron_mass_m_e": 1.5, "hole_frohlich_coupling": null, "hole_polaron_binding_meV": null, "hole_polaron_mass_m_e": null, "mean_longitudinal_polar_phonon_meV": 45}, "structure": {"cell": {"a": 5.519, "b": 8.395, "c": 11.275, "beta": 98.44}, "sites": [["Na", "4e", 0.1207, 0.0754, 0.3667], ["Cd", "2a", 0, 0, 0], ["H", "4e", 0.22, 0.6488, 0.332], ["H", "4e", 0.2412, 0.0367, 0.806], ["H", "4e", 0.2515, 0.7133, 0.0148], ["H", "4e", 0.3421, 0.7105, 0.6381], ["S", "4e", 0.3834, 0.2091, 0.6374], ["O", "4e", 0.127, 0.549, 0.3204], ["O", "4e", 0.193, 0.7301, 0.5811], ["O", "4e", 0.2109, 0.092, 0.5766], ["O", "4e", 0.3442, 0.1319, 0.0808], ["O", "4e", 0.3558, 0.2193, 0.7672], ["O", "4e", 0.3578, 0.6623, 0.8699]], "relaxed_in": "r²SCAN", "starting_structure": "a measured one from the Crystallography Open Database"}, "ground_state": {"method": "r²SCAN", "program": "dft", "energy_above_hull_meV_per_atom": 1, "magnetic_order": "none"}, "notes_on_the_results": {"notes": ["ε∞ is 2.31 and ε₀ is 6.46, and 1/ε∞ − 1/ε₀, as a mean over directions, is 0.277. The longitudinal polar modes that screen most lie between 13 and 148 meV. One mean stands for them only roughly.", "Electrons, at Γ: the conductivity mass is 0.57, and α uses ⟨√m⟩² = 0.57. Summed over the polar modes, α is 4.09, and with a mean phonon of 45 meV the length √(ħ/2mω) is 12.1 Å. The polaron is bound by 197 meV, and its mass is 1.5.", "Holes, at the zone-boundary point k = (0.5, 0.5, −0.5): their bands are flat in some direction, so they have no mass, and the model doesn't apply."]}, "run_times": {"this_property": ["r²SCAN DFPT Γ-point phonons, permittivity and Born charges with their ground state (50 atoms, 16 k-points, further k-points of its own for the field's response): 2.7 min on 16 vCPUs (Intel Xeon).", "r²SCAN single point with band energies, 4 runs (50 atoms, 16 k-points): from 11 s (bands at 15 k-points) to 40 s (bands at 105 k-points) on 16 vCPUs (Intel Xeon), summing to 1.7 min.", "Together these used 70 vCPU-minutes."]}}